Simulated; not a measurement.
{"material": "amorphous Ti₆₀Ca₄₀", "nominal_atomic_percent": {"Ca": 40.0, "Ti": 60.0}, "how_its_cells_were_made": "The learned potential PET-MAD-S 1.6 cooled 6 melts of about 100 atoms (starting temperature 1600 to 1800 K) at 17 to 20 K/ps, with its pressure corrected to DFT's, to 45% of their starting temperature, and then to 300 K in a few ps. VASP, in r²SCAN at one k-point, without spin, then relaxed each glass's atoms and volume at 0 K. So fast a quench leaves more disorder than a real glass has, and the composition may really crystallise or unmix.", "caution": "Some of these results are doubtful; see the notes after them.", "cell": "Number 4 of 6. One cell's values scatter about the glass's.", "atoms_in_the_cell": {"Ca": 40, "Ti": 60}, "structure": {"method": "A learned potential's quench, relaxed in r²SCAN by VASP.", "cubic_cell_side_angstrom": 13.921, "positions_angstrom": {"Ca": [[13.81, 6.95, 9.36], [7.54, 2.08, 2.12], [4.9, 13.57, 3.26], [4.2, 3.59, 3.03], [13.72, 9.64, 2.61], [12.07, 12.83, 1.81], [10.56, 13.3, 5.84], [5.88, 8.61, 0.09], [11.27, 7.37, 6.6], [8.76, 12.92, 2.8], [11.39, 9.83, 10.18], [2.65, 11.08, 4.99], [0.97, 7.82, 5.82], [4.4, 1.65, 13.68], [10.25, 9.78, 4.18], [6.84, 12.35, 13.74], [12.79, 6.08, 3.11], [9.84, 10.0, 0.33], [12.31, 6.88, 13.17], [8.92, 6.72, 12.36], [10.07, 4.24, 1.43], [8.93, 10.72, 7.57], [2.15, 13.2, 12.4], [2.05, 8.17, 12.75], [8.51, 7.06, 2.47], [2.85, 4.86, 11.57], [1.27, 10.82, 9.68], [8.0, 10.0, 10.86], [13.38, 10.89, 12.99], [3.22, 7.6, 8.58], [13.03, 10.93, 6.98], [3.06, 11.08, 1.15], [1.44, 0.94, 1.86], [4.62, 10.65, 11.12], [6.36, 10.07, 3.27], [6.08, 4.99, 0.27], [3.14, 7.38, 2.67], [0.93, 4.38, 0.73], [5.8, 6.81, 10.73], [13.87, 13.71, 4.73]], "Ti": [[8.4, 7.25, 8.26], [4.72, 4.1, 8.83], [13.31, 4.49, 11.19], [4.58, 3.57, 6.2], [1.85, 13.31, 7.43], [12.4, 2.17, 1.42], [10.46, 6.4, 9.49], [5.49, 1.39, 8.38], [7.61, 1.25, 12.62], [7.2, 12.93, 5.66], [9.68, 4.6, 7.4], [8.94, 2.19, 5.32], [5.88, 10.86, 6.25], [1.78, 3.87, 4.87], [6.13, 8.88, 8.08], [0.57, 2.22, 12.1], [10.2, 1.01, 0.2], [10.64, 4.25, 10.83], [10.13, 2.31, 8.82], [4.55, 13.32, 6.59], [13.18, 2.93, 4.16], [5.94, 3.29, 11.23], [12.24, 4.19, 8.47], [2.84, 1.94, 7.92], [12.59, 0.43, 12.97], [10.9, 1.69, 3.57], [8.06, 4.81, 9.8], [0.45, 2.37, 6.83], [11.47, 2.36, 6.4], [13.39, 4.72, 6.02], [4.05, 10.94, 7.96], [10.72, 4.25, 4.76], [1.13, 0.65, 9.82], [7.05, 4.09, 4.68], [4.76, 8.33, 5.75], [3.54, 6.02, 5.68], [12.56, 2.0, 10.12], [6.33, 12.52, 8.51], [8.55, 6.1, 5.52], [0.93, 3.34, 9.5], [11.94, 3.17, 12.97], [8.27, 13.32, 10.68], [5.93, 6.38, 4.3], [2.81, 1.34, 5.34], [8.6, 3.47, 12.28], [6.12, 6.1, 7.03], [3.59, 2.02, 10.41], [5.72, 0.15, 11.0], [8.19, 0.74, 7.61], [12.87, 13.1, 10.48], [10.6, 12.63, 12.11], [7.41, 8.31, 5.86], [3.82, 13.28, 9.3], [6.34, 1.58, 5.58], [10.58, 13.44, 9.32], [2.14, 4.57, 7.43], [10.28, 1.3, 11.47], [7.77, 2.03, 10.0], [12.99, 0.31, 8.01], [7.17, 3.45, 7.45]]}}, "density": {"method": "The volume that VASP's r²SCAN gave after the learned potential's quench.", "known_error": "Against 31 measured amorphous metals it was 3% high on average, and its root-mean-square error in a change was 9%.", "g_per_cm3": 2.75}, "resistivity": {"method": "Calculated by the Kubo–Greenwood formula, in r²SCAN without spin, by our plane-wave PAW DFT code, at 500 eV on a shifted 3×3×3 mesh. The formula's delta function is broadened to a half-width of 0.1 eV at 1/e of its height. The conductivity is averaged over the axes. The structure is VASP's relaxed one, with no thermal motion, so the temperature enters only by the Fermi function. Spin–orbit coupling, localisation beyond the cell, and a real sample's impurities, voids and surfaces are left out.", "known_error": "It narrowly missed our bar on 93 measured amorphous metals with under 40% of Mn, Fe and Co. It was about 10% low on average, and the root-mean-square error of the logarithm was 26% (32% among films), against 53% for one constant. By a split made afterwards, the 71 that are based on transition metals give 21% against 28%, with 83% of clearly different pairs in the right order, where our bar is 85%. All ten that measure over 300 µΩ cm came out at 0.4 to 0.7 of that. Only one of the 93 held nitrogen, and none was a boride or phosphide of an early transition metal.", "at_300_k_microohm_cm": 205.0, "at_other_broadenings_microohm_cm": {"0.05 eV": 211.0, "0.2 eV": 202.0, "0.4 eV": 199.0}, "notes_on_the_results": {"cautions": ["The ten checked alloys that were calculated at over 200 µΩ cm came out at 0.5 to 1.4 of their measured values, and mostly too low."]}}, "density_of_states": {"method": "Our sums over the same levels, in r²SCAN without spin, by our plane-wave PAW DFT code, each broadened by exp(−x²/s²) with s = 0.15 eV, and counting both spins.", "known_error": "It wasn't checked against measurements. A measured Sommerfeld coefficient is larger than the bare one, by the electrons' coupling to vibrations and spins.", "at_the_fermi_level_per_ev_and_atom": 1.2}, "notes_on_the_results": {"caution": ["Some or all of this alloy's cells have partly unmixed, into domains about as wide as a cell. So the values can depend on the cell's size, and needn't be a uniform glass's."]}, "run_times": ["r²SCAN ground state and Kubo–Greenwood sums in our DFT code (100 atoms): 550 s on 16 vCPUs (AMD EPYC)."]}